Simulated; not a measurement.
{"film": "amorphous In–Si oxide (In:Si = 14:1)", "defect": "one added H", "series": "Added H atoms in amorphous In–Si oxide (In:Si = 14:1), from site to site", "method": "Plane-wave PAW DFT in our DFT code, at the one k-point (¼, ¼, ¼) and at the film's own fixed lattice. r²SCAN found the structures, with the middle of a smooth cutoff at 330 eV in the searches and then at 540 eV. HSE06, DD-PBE0 and HISS are single points at those structures, at 510 eV. DD-PBE0 has 1/ε∞ = 0.252 of exact exchange, by the film's calculated ε∞, and HISS is a double range-separated hybrid. An even number of electrons was relaxed without spin, and then tested for a lower magnetic state in r²SCAN, but in the hybrids only at saddles with a narrow gap. \"HSE06, relaxed\" is no single point, but has each structure converged again in HSE06. At each charge DFT relaxed starting structures about the site, and for a full shell that stayed there a learned potential proposed more. The lowest form at the site was taken, which needn't be the lowest in the cell. Where hops were searched, it then settled, step by step, into any lower minimum that it reaches with its electrons kept, either over less than 0.2 eV or, if that minimum is no hop away, by a way no higher than its lowest hop. Values are for the settled form unless they say otherwise. H was searched throughout one sphere, of radius 3.5 Å about an O, so its forms lie at different places. At +1 it's a hydroxyl. At −1 it was searched as H⁻ on metal, and separately as a hydroxyl beside two electrons that metals trap within 4.2 Å of the H, and a level takes the lower of those in each method unless it says otherwise. That second search mostly began by drawing two metals together as the O between them made way, or by making room for a lone pair on any Sn, Sb or Ge. It had no learned potential, hops or settling, so how fast its form arises is unknown, and charge 0 wasn't started from it. A formation energy has the Fermi level at the conduction edge, counts O from ½O₂ and H from ½H₂ at rest, and has Kumagai and Oba's correction for a charge's images. A level (q/q′) is the Fermi level at which those charges tie. Levels are counted from the same method's conduction edge in the perfect cell, with its atoms at rest, so a negative one is in the gap and a positive one in the band. That edge is at Γ, from a 2×2×2 mesh. Electrons that spread over more than a quarter of the atoms are the band's, and give no value. Atoms' shares and charges, lengths and harmonic wavenumbers are r²SCAN's. A free energy adds the ideal gas and three modes for each atom that comes or goes, and no other change in the film's vibrations or edges. To see whether the glass itself had relaxed, each full shell's form was undone, with any missing O put back in the best of up to 25 holes. A form one hop away wasn't, and may include such a gain. It's the end of one of the lowest few hops, and others may end lower. A metal counts as bonded to O and to H within 2.65 and 2.45 Å for In and 2.15 and 1.95 Å for Si. A bond to O is broken or made if it passes that by 0.15 Å on both sides. Coordinates are in Å from the O, the vacant site, the H or the middle of two H.", "film's_making": "The film is modelled by 6 cubic and periodic cells of 152 atoms, with no surface and no hydrogen of their own. They're fully oxidised (In at +3, Si at +4), so no cation dopes them, and they have no carriers. A learned potential cooled each from a melt, at 30 K/ps from 1,900 to 700 K, at no pressure. Its cations began mixed at random, and cells so small can't show whether they would separate. 1 more of this film's cells was dropped for beginning to crystallise. r²SCAN relaxed the cells to zero pressure, though a cube keeps a shear stress, mostly of 1 to 2 GPa, and aged them: it put a vacancy (neutral, and +2) or a proton at each O, or a hydride beside each metal atom, relaxed, undid that and relaxed again, and kept forms that were over 0.04 eV lower with no O–O or metal–metal bond. A wider search can still find lower ones. A sputtered or ALD film isn't made so, and its structure may differ.", "known_errors": "A random sample of defects was repeated, across some tens of amorphous oxides of In or Sn with various other cations. At the same structures, 34 r²SCAN levels differed in VASP by 0.03 eV, and 70 formation energies by 0.05 (root mean squares; 2 and 4% of the gap). From each method's conduction edge, 136 levels lay on average 0.53 eV higher in r²SCAN than in the RPA with G₀W₀'s edge, and 0.38 higher in HSE06 (20 and 14% of G₀W₀'s gap). DD-PBE0's and HISS's differed from the RPA's by 2 and 4% of it (root mean squares), though their gaps are 19 and 23% wider. None of those was a one-electron level, or that of a hydroxyl's own search. At 16 sites in ten oxides with other cations than In, Ga and Zn, about 50% more starts were added to r²SCAN's search for a hydroxyl at −1. Fourteen kept their energy within 0.05 eV. One came out 0.09 eV higher, and one 0.74 lower, which lowers its level by about a third of r²SCAN's gap. The following tests are of the same methods in amorphous In–Ga–Zn oxides. At 34 sites r²SCAN's search was repeated with twice the effort and another seed. Of their 60 forms, 49 kept their energy within 0.05 eV. Seven came out lower, by up to 0.4 eV (about 30% of r²SCAN's gap), and four higher, by up to 0.75. Forms in five compositions were relaxed again in cells eight times as large, in r²SCAN at the lower cutoff and with no new search. Some bare vacancies then gave their electrons to the band, and fell by 0.4 to 1.5 eV (30% of r²SCAN's gap or more), so the small cell can hold forms that a film wouldn't. They were all three neutral ones whose filled level lay within 0.3 eV of the conduction edge, three of 13 from there to 0.7, and seven of nine at +1 within 0.6, but none of 13 deeper forms. With electrons kept at the defect, 39 levels moved by 0.05 eV (root mean square; 4% of that gap), and 81 formation energies by 0.06, but 20 others, in which more than five atoms move over 0.5 Å, by 0.18 (15%). Those tests were made before the hydroxyl was searched at −1. With about twice the starts its energy stayed within 0.05 eV at 17 of 24 sites, fell at six, by up to 0.3 eV (about 25% of r²SCAN's gap), and rose at one, by 0.4. A site then also starts from the whole cell's other minima, which lowered about one in eight, by a median of 0.3 eV and up to 1.2. Others may be missed by as much. In cells eight times as large, 20 forms with two electrons trapped beside one H were relaxed again too. Five of the nine whose filled level lay over r²SCAN's conduction edge or within 0.3 eV of it gave them to the band, but none of 11 deeper ones. With their electrons kept, their levels moved by 0.05 eV (root mean square; 3% of r²SCAN's gap). With the hydroxyl, 13 r²SCAN levels differed in VASP by 0.02 eV (2% of the gap), and 11 lay on average 0.57 eV over the RPA's, HSE06's 0.36 over, DD-PBE0's 0.04 under and HISS's 0.06 over (19, 12, 1 and 2% of G₀W₀'s gap). The correction for images puts its whole charge at the H, which by a model of two point charges lowers its level by about 0.02 eV.", "lab_check": "Nothing that this method gives for defects in this film has been checked against measurements. Against six measured amorphous oxides with Sn or Mg, HSE06's gaps were on average 31% too narrow, and HISS's and DD-PBE0's 12 and 15% off (root mean squares). What follows is of the same method in oxides of In, Ga and Zn alone. We found no measured thermodynamic level or formation energy of this defect in an amorphous film, so those and their trends with composition are unchecked. r²SCAN and HSE06 make H a shallow donor in crystalline ZnO, In₂O₃ and β-Ga₂O₃, as H or muonium is observed to be, while DD-PBE0 and HISS put its (+1/−1) level 0.3 eV under β-Ga₂O₃'s conduction edge. In dense amorphous InGaZnO₄ each method makes the lowest H⁺ stabler than the lowest H⁻ up to the conduction edge, in all eight cells, and in HSE06 no neutral atom was stable at any of 58 sites, as measured carriers and muons imply. A hydroxyl beside two trapped electrons, which was searched after that check, is stabler than the cell's lowest H⁺ at the edge in one of them in DD-PBE0 and HISS, and in none in r²SCAN or HSE06. With no bar set, H⁻'s filled level there (at the 50 or so sites where it stood out from the valence band) was on average 27% shallower in HSE06 than a measured state that grows with H but may be OH's, and 3 to 6% deeper in HISS and DD-PBE0. Five of hydrogen's harmonic wavenumbers in crystalline ZnO and In₂O₃ were 5.3% from measured ones in r²SCAN (root mean square, with the stretches' anharmonicity taken out), which just misses our bar of 5%. HSE06's gap of amorphous InGaZnO₄ is 21% under measured ones, and DD-PBE0's and HISS's are 8 to 9% over.", "cell": {"atoms": "In56 Si4 O92", "side_Å": 12.67, "film's_density_g/cm³": 6.66}, "site": "cell 5, site 89, an O that was chosen at random, apart from its cell's others", "cell's_gap_eV": {"r²SCAN": 1.08, "HSE06": 2.08, "DD-PBE0": 2.79, "HISS": 3.02, "HSE06, relaxed": 2.14}, "calculated_static_permittivity_in_the_correction": 15.2, "charges": [{"charge": "+1", "starting_structures": "58, of which 15 went to another place or bonding", "hydrogen_is": "a hydroxyl", "hydrogen": [{"nearest_O_Å": 0.99, "next_O_Å": 1.72, "between_those_O_Å": 2.62, "nearest_O's_metals": "In at 2.10 Å (6 O), In at 2.14 Å (5 O)", "Bader_charge_e": 0.62}], "from_the_chosen_site_Å": 3.2, "film's_change": {"furthest_move": "In by 0.69 Å", "move_over_0.5_Å": "1 In", "bonds_broken": "1 In–O and 1 Si–O", "bonds_made": "1 In–O"}, "atoms_within_3.5_Å_xyz": "H 0.00 0.00 0.00; O -0.87 -0.44 0.17; O 1.12 0.70 -1.09; In 0.74 -0.94 -2.34; In -2.26 0.95 1.01; In -1.20 -2.08 1.44; O -0.89 2.23 1.75; In 2.82 1.18 0.05; O 1.04 -2.00 2.10; O 2.07 1.09 2.05; In -0.07 2.25 -2.24; O -1.17 -1.87 -2.35; O -1.67 2.77 -0.87", "H's_wavenumbers_cm⁻¹": [3218, 1042, 816], "formation_energy_eV": {"r²SCAN": -1.35, "HSE06": -1.24, "DD-PBE0": -0.94, "HISS": -0.95, "HSE06, relaxed": -1.2}, "of_which_the_images'_correction_in_r²SCAN_eV": 0.09, "to_add_for_a_free_energy_eV": {"for its H, against 0.05 bar of H₂": {"100 °C": 0.43, "250 °C": 0.56}}}, {"charge": "0", "searched_without": "any start from the hydroxyl beside trapped electrons, which with one electron may be a form too, and the lowest", "starting_structures": "2, of which 2 gave electrons to the conduction band", "no_form": "r²SCAN found none here, and the hybrids weren't tried."}, {"charge": "−1", "searched_as": "H⁻ on metal", "starting_structures": "45, of which 4 went to another place or bonding and 12 gave electrons to the conduction band", "hydrogen_is": "H on metal", "hydrogen": [{"nearest_O_Å": 2.569, "its_metals": "In at 1.91 Å (5 O), In at 1.96 Å (5 O)", "Bader_charge_e": -0.45}], "from_the_chosen_site_Å": 3.47, "film's_change": {"furthest_move": "O by 0.42 Å", "bonds_made": "1 In–O"}, "atoms_within_3.5_Å_xyz": "H 0.00 0.00 0.00; In -1.15 0.56 -1.42; In 1.21 -0.66 1.40; O -0.76 -0.46 2.41; O -0.13 -1.53 -2.06; O -0.38 2.48 -0.98; O 2.45 1.00 0.57; O 1.41 -2.35 0.07; O -2.69 0.89 0.12; In 1.21 2.76 0.26; In -0.65 -3.05 -0.63; In -2.85 -0.63 1.54; O 0.42 2.61 2.24", "H's_wavenumbers_cm⁻¹": [1446, 740, 617], "highest_filled_Kohn–Sham_level_with_over_8%_on_H,_where_near_or_over_the_valence_edge_eV": {"r²SCAN": -0.88, "HSE06": -1.67, "DD-PBE0": -2.37, "HISS": -2.44, "HSE06, relaxed": -1.77}, "formation_energy_eV": {"r²SCAN": 1.41, "HSE06": 1.28, "DD-PBE0": 0.96, "HISS": 0.85, "HSE06, relaxed": 1.24}, "of_which_the_images'_correction_in_r²SCAN_eV": 0.09, "to_add_for_a_free_energy_eV": {"for its H, against 0.05 bar of H₂": {"100 °C": 0.29, "250 °C": 0.41}}}, {"charge": "−1", "searched_as": "a hydroxyl beside two trapped electrons", "starting_structures": "95, of which 61 gave electrons to the conduction band, 12 went to another place or bonding and 4 trapped their charge elsewhere in the film", "hydrogen_is": "a hydroxyl", "hydrogen": [{"nearest_O_Å": 0.969, "next_O_Å": 2.21, "between_those_O_Å": 2.68, "nearest_O's_metals": "In at 2.19 Å (6 O), In at 2.25 Å (6 O)", "Bader_charge_e": 0.55}], "trapped_electrons": {"of_the_highest_filled_level": "In with 3 O has 20% (and gains 0.68 e), In with 4 O has 14% (and gains 0.44 e)", "closest_of_those_metals": "In–In at 2.68 Å, against 3.14 in the perfect film"}, "from_the_chosen_site_Å": 2.83, "film's_change": {"furthest_move": "O by 2.41 Å", "move_over_0.5_Å": "4 O and 3 In", "bonds_broken": "4 In–O", "bonds_made": "5 In–O"}, "atoms_within_3.5_Å_xyz": "H 0.00 0.00 0.00; O 0.28 -0.83 -0.41; O 0.17 1.62 -1.49; O -0.01 -1.29 2.12; In -0.13 -0.26 -2.48; O 0.79 1.78 1.64; In 1.90 -1.44 1.03; In -1.91 -1.48 0.96; In 1.77 2.06 -0.25; In -2.49 1.13 0.77; O 3.02 0.28 0.14; In 0.33 0.51 3.20; O -2.06 -1.19 -2.52", "H's_wavenumbers_cm⁻¹": [3652, 930, 741], "trapped_electrons'_Kohn–Sham_level_eV": {"r²SCAN": -0.31, "HSE06": -0.88, "DD-PBE0": -1.55, "HISS": -1.42, "HSE06, relaxed": -0.95}, "formation_energy_eV": {"r²SCAN": 1.13, "HSE06": 0.88, "DD-PBE0": 0.57, "HISS": 0.53, "HSE06, relaxed": 0.84}, "of_which_the_images'_correction_in_r²SCAN_eV": 0.07, "relaxed_at_+1,_in_r²SCAN_at_the_lower_cutoff": {"over_the_form_given_at_+1_eV": 0.03, "film's_furthest_atom_from_its_first_place_Å": 0.68}}], "level_(+1/−1)_from_the_conduction_edge_eV": {"r²SCAN": 1.24, "HSE06": 1.06, "DD-PBE0": 0.75, "HISS": 0.74, "HSE06, relaxed": 1.02}, "that_level_with_each_form_at_−1_eV": {"searched as H⁻ on metal": {"r²SCAN": 1.38, "HSE06": 1.26, "DD-PBE0": 0.95, "HISS": 0.9, "HSE06, relaxed": 1.22}, "searched as a hydroxyl beside two trapped electrons": {"r²SCAN": 1.24, "HSE06": 1.06, "DD-PBE0": 0.75, "HISS": 0.74, "HSE06, relaxed": 1.02}}, "stable_charge_at_the_conduction_edge,_before_any_hop": {"r²SCAN": "+1", "HSE06": "+1", "DD-PBE0": "+1", "HISS": "+1", "HSE06, relaxed": "+1"}, "those_methods_agree_on_it": true, "notes": ["In the second form at −1, the film doesn't go back once the defect is undone, but in r²SCAN stays 1.57 eV over where it began."], "note_on_the_runs": "A run of rough relaxations has up to four, with the time of all and the steps of the longest.", "run_times": ["rough r²SCAN relaxations of a search, in our DFT code, 59 runs (152 to 153 atoms): 70 to 1,520 s each on 4 vCPUs (AMD EPYC, Intel Xeon).", "relaxations with a learned potential, and not DFT, 2 runs (153 atoms): 5 to 7 s each on one shared H100.", "r²SCAN relaxation and single point, in our DFT code, 6 runs (152 to 153 atoms): 169 to 599 s each on 8 vCPUs (AMD EPYC, Intel Xeon).", "single points in HSE06, DD-PBE0, HISS, with the search for lower states, in our DFT code, 4 runs (152 to 153 atoms): 546 to 1,886 s each on 16 vCPUs (AMD EPYC, Intel Xeon).", "HSE06 relaxation and single point, in our DFT code, 4 runs (152 to 153 atoms): 351 to 542 s each on 16 vCPUs (AMD EPYC, Intel Xeon).", "r²SCAN force constants by finite differences, in our DFT code, 3 runs (153 atoms): 243 to 401 s each on 8 vCPUs (AMD EPYC).", "the molecule H₂ in each method, in our DFT code (2 atoms): 55 s on one H200.", "single points in r²SCAN, HSE06, DD-PBE0, HISS, with the search for lower states, in our DFT code (152 atoms): 107 s on one H100.", "single points in HSE06, with the search for lower states, in our DFT code (152 atoms): 35 s on one H100."]}